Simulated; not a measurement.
{"material": "amorphous Ge₃₅S₆₅", "nominal_atomic_percent": {"Ge": 35.0, "S": 65.0}, "how_its_cells_were_made": "A learned potential (a NEP) cooled 6 melts of about 100 atoms (starting temperature 1200 K) at 0.7 K/ps, under 0.3 GPa, and another, PET-MAD, annealed them. VASP, in r²SCAN+rVV10 without spin, then relaxed each glass's atoms and volume at 0 K. The melts were cooled under a load, which was chosen to bring six trial glasses near their measured densities. So fast a quench leaves more disorder than a real glass has, and the composition may really crystallise or unmix.", "cell": "Number 3 of 6. One cell's values scatter about the glass's.", "atoms_in_the_cell": {"Ge": 35, "S": 65}, "structure": {"method": "A learned potential's quench, last relaxed in r²SCAN+rVV10 by our DFT code.", "cubic_cell_side_angstrom": 14.083, "positions_angstrom": {"Ge": [[6.86, 8.37, 7.86], [9.74, 13.88, 6.32], [0.3, 11.07, 12.51], [12.15, 1.15, 2.37], [8.9, 11.58, 12.72], [3.96, 5.08, 7.58], [6.38, 2.84, 11.88], [10.46, 9.12, 3.02], [2.52, 11.4, 3.25], [3.92, 2.61, 5.95], [12.94, 12.69, 7.75], [3.45, 8.73, 7.99], [6.26, 14.07, 5.76], [8.83, 10.73, 6.59], [11.58, 2.63, 5.36], [7.26, 5.9, 13.17], [1.46, 13.28, 9.69], [8.62, 8.61, 0.81], [11.99, 13.56, 13.28], [1.16, 7.17, 2.45], [1.13, 8.18, 10.87], [10.16, 3.91, 11.96], [1.93, 8.42, 13.99], [6.65, 5.59, 9.79], [5.18, 10.46, 5.41], [6.91, 13.6, 12.92], [12.66, 7.07, 4.62], [11.91, 12.17, 4.18], [13.85, 4.05, 3.24], [0.55, 1.82, 11.72], [3.7, 0.13, 3.57], [13.22, 4.93, 10.73], [3.73, 0.31, 12.01], [11.63, 5.16, 7.67], [12.84, 8.01, 8.16]], "S": [[10.54, 2.26, 3.46], [13.41, 6.16, 6.57], [7.71, 3.65, 10.23], [7.81, 1.57, 12.99], [1.79, 9.59, 9.3], [10.65, 12.64, 11.77], [5.44, 4.26, 6.12], [6.38, 8.57, 5.69], [5.98, 0.18, 3.59], [8.03, 12.52, 0.44], [12.89, 11.24, 5.91], [5.21, 8.81, 9.3], [8.48, 9.62, 8.62], [1.15, 12.72, 7.61], [9.42, 9.45, 12.95], [12.52, 1.46, 12.32], [2.77, 13.32, 1.82], [3.12, 7.98, 1.73], [12.52, 3.62, 9.04], [1.08, 1.39, 9.64], [11.61, 0.94, 6.84], [2.86, 12.88, 5.07], [4.91, 10.66, 3.29], [12.18, 5.53, 3.09], [2.27, 10.58, 13.41], [6.47, 11.97, 6.6], [2.97, 6.92, 6.8], [1.71, 5.06, 2.95], [13.61, 2.63, 1.53], [10.76, 0.22, 0.91], [10.79, 8.19, 5.06], [4.62, 0.8, 7.04], [13.83, 12.3, 10.75], [13.51, 12.22, 0.12], [13.76, 3.02, 5.22], [5.5, 4.51, 13.08], [7.41, 6.19, 7.82], [7.37, 7.07, 11.27], [13.44, 9.09, 11.89], [10.46, 7.54, 1.45], [4.44, 5.23, 9.75], [7.33, 12.19, 11.23], [3.13, 2.29, 3.91], [0.3, 6.53, 9.56], [1.94, 0.94, 13.19], [9.1, 4.89, 13.81], [3.41, 12.72, 10.56], [4.79, 1.8, 10.73], [3.26, 10.39, 6.56], [11.97, 10.67, 2.52], [8.05, 1.22, 6.35], [0.79, 4.04, 11.92], [4.87, 13.59, 13.72], [6.75, 7.41, 0.66], [14.04, 7.66, 0.63], [2.62, 7.24, 12.21], [10.82, 6.94, 8.62], [11.62, 5.73, 11.98], [10.27, 4.24, 6.22], [2.39, 3.53, 7.29], [9.68, 12.43, 7.94], [9.8, 12.91, 4.3], [0.35, 8.34, 4.18], [8.39, 9.89, 2.64], [13.34, 13.79, 3.57]]}}, "density": {"method": "The volume that VASP's r²SCAN+rVV10 gave after the learned potential's quench.", "known_error": "It was about 4% under the measured density in 32 chalcogenide glasses and films.", "g_per_cm3": 2.75}, "thermal_conductivity": {"method": "Calculated by the harmonic theory of Allen and Feldman, in r²SCAN+rVV10 without spin, by our plane-wave PAW DFT code. That relaxed the cell's atoms again at its volume, to 0.003 eV/Å, and found its force constants by perturbation theory, at 300 eV and Γ. They were interpolated to 4×4×4 wavevectors, with the long-ranged forces of the Born charges. A mode's diffusivity sums its couplings to the others by the heat flux, and we gave that sum's delta function a Gaussian's standard deviation of 0.6 meV, which is four spacings of the lower half of the modes. The modes have Bose–Einstein statistics, and the structure is frozen at every temperature. Anharmonicity, the long free paths of sound waves, any electrons' heat and a film's interfaces are left out.", "known_error": "It usually reads low, and it failed its check on changes. For about 35 chalcogenide glasses and films at room temperature, it gave a median of about 0.75 of the measured value, and 0.6 to 1.15 for eight in ten. Most bulk selenides read about 0.7, as did Ge₂Sb₂Te₅, the best-measured film, while one laboratory's films and two Te-rich glasses mostly read high. It followed the changes among bulk Ge–Ga–Se glasses, but among like tellurides it did worse than assuming none. Other temperatures are unchecked, and many such glasses soften or crystallise below 600 K.", "at_300_k_w_per_m_k": 0.23, "along_x_y_and_z_at_300_k_w_per_m_k": [0.192, 0.297, 0.2], "by_temperature_w_per_m_k": {"100 K": 0.176, "150 K": 0.201, "200 K": 0.216, "250 K": 0.224, "300 K": 0.23, "400 K": 0.236, "500 K": 0.239, "600 K": 0.241}}, "dielectric_response": {"method": "Perturbation theory in r²SCAN+rVV10 by our DFT code, on one shifted k-point, with the ions' part from the harmonic modes at Γ. One soft mode can dominate that part in a cell.", "known_error": "These weren't checked against measurements, and defect levels in a quenched cell's gap can inflate them. In 99 chalcogenide cells the electronic constant was a median 6% above that of a method in VASP, and the static one 9%.", "electronic_dielectric_constant": 4.72, "static_dielectric_constant": 7.2, "mean_born_charges_e": {"Ge": 2.55, "S": -1.37}}, "run_times": ["r²SCAN+rVV10 relaxation, perturbation theory with a field and Allen–Feldman sums in our DFT code (100 atoms): 555 s on 16 vCPUs (AMD EPYC)."]}